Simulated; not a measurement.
{"step": "Al(CH3)Cl* → Al(CH3)* + Cl*", "face": "Cu(111)", "about": "Part of a network of reactions for the thermal atomic layer deposition of Cu on itself. The slab was cut from the crystal at rev-vdW-DF2's lattice (a = 3.608 Å), and is 6.2 Å thick, with its lowest 50% of atoms held. In rev-vdW-DF2's tests of this slab with Cl, CO and an adatom, a finer k-mesh than the energies' moved an energy of adsorption by up to 0.02 eV (1.4%), a wider cell (where the site was the same) by 0.03 eV (2.2%), and more held layers by 0.04 eV (3.0%), where the percentages are of those energies' mean size.", "method": "Plane-wave PAW DFT in our DFT code. rev-vdW-DF2 made the structures and vibrations, from starts that learned potentials proposed, and r²SCAN+rVV10, optB88-vdW and RPBE are single points on those structures. optB88-vdW is close kin to rev-vdW-DF2, so their agreement shows little, and RPBE has no dispersion, so it binds large fragments too weakly. A star marks what is adsorbed. Each fragment is alone in its cell on a clean face, where a film that grows is crowded and rough. Energies are electronic, with no zero-point energy unless they say so. The slab is Cu64, with its lowest 32 atoms held, in a cell of 0.90 nm² by 22.5 Å, with a dipole correction. Its k-mesh is 2×2 shifted for structures and 4×4 shifted for energies, which are extrapolated from a Gaussian smearing of 0.2 eV. Each energy had a search for lower electronic states. rev-vdW-DF2's also tested for a magnet, and the other methods have spin only where it found one. Wavenumbers are with the slab held still, so by the reduced mass the stretch of a bond to one of its atoms is too low, by up to about half where that atom is much the lighter. Reactants and products are each at their lowest found, and apart, from runs that aren't among those timed here. Atoms count as bonded within 1.22 times the sum of their covalent radii plus 0.1 Å, and hollows of different stacking aren't told apart.", "search": "The learned potential PET-MAD began 18 scans and 40 guesses with the bonds half made, and refined the lowest, which it also tried at 24 other places. Another learned potential climbed from 32 copies of the lowest tops. DFT tried 3 of the lowest paths, and a lower one may exist. Moves between sites and conformers are taken to be faster than the step. One calculator jumped between all these structures, which is the likely cause of any warning on its trajectory's energy.", "known_errors": ["Against 15 barriers of small molecules on Ru, Rh, Ir and NiAl, derived from measurements (three are those of functionals that match molecular beams, one of them RPBE), the mean absolute error was 0.41 eV (46% of the mean size) in rev-vdW-DF2, 0.50 (55%) in r²SCAN+rVV10, 0.35 (39%) in optB88-vdW and 0.16 (18%) in RPBE. On average rev-vdW-DF2 put the 7 from the gas 0.56 eV (77%) too low, the 5 splittings on the surface 0.29 eV (31%) too low and the 3 recombinations 0.28 eV (22%) too high. In rev-vdW-DF2, 29 differences between them of over 0.2 eV (0.87 on average) were 58% off, and 86% had the right sign. So rev-vdW-DF2 missed our pass mark (0.2 eV and 25%, with differences under 50% off and 85% right in sign). RPBE met it. Trends between faces are barely tested. No measured case had a halogen, a precursor or a large ligand, or was on Mo or a silicide.", "In all 26 whole reactions that were checked against tabulated enthalpies (of metal halides, carbonyls and RuO₄), all four methods put the way from the gaseous precursor to the film too far uphill, by a mean 1.6 to 1.9 eV a molecule (47% to 57% of the mean size). Their spread doesn't show this error, and how it's shared among the steps is unknown.", "A random 162 steps were searched again on PET-MAD alone, about three times as hard and from another seed. In rev-vdW-DF2 its top was over 0.1 eV lower (about 14% of a typical barrier) in 24, and that much higher in 11. Only 10 of the lower ones were converged saddles that lead to the products, and those were at most 0.5 eV lower.", "As a test of the program alone, VASP made r²SCAN+rVV10 single points on the same structures for 1099 steps of smaller fragments without spin. Its barriers differed from our DFT code's by a mean 0.004 eV (0.6% of their mean size), and by at most 0.03."], "outcome": "The top is a saddle that was converged on DFT's forces, with a negative curvature along its mode. DFT relaxations from its two sides gave the structures before and after it. Those could stop at 0.05 eV/Å, so either may be a shelf and no true minimum.", "top_above_the_reactants_eV": {"rev-vdW-DF2": 0.26, "r²SCAN+rVV10": 0.2, "optB88-vdW": 0.31, "RPBE": 0.37, "range": "0.17 eV, 60% of their mean size (0.11 eV without RPBE)"}, "reaction_energy_eV": {"rev-vdW-DF2": 0.21, "r²SCAN+rVV10": 0.07, "optB88-vdW": 0.27, "RPBE": 0.32, "range": "0.25 eV, 115% of their mean size (0.20 eV without RPBE)", "signs": "agree"}, "rates": {"about": "By transition-state theory, at kT/h over the highest in free energy of the top and the two sides, with no tunnelling, diffusion or count of equivalent paths. Where two fragments meet, a constant is per site, and is to be multiplied by both coverages. The adsorbate's atoms vibrate harmonically on a rigid slab, with imaginary modes and those under 50 cm⁻¹ raised to that, which understates the entropy of what is loosely bound.", "°C": [200, 300, 400], "forward": {"rev-vdW-DF2_zero_point_change_to_the_top_eV": -0.01, "rev-vdW-DF2_prefactor_over_the_top_at_300_°C_per_s": "2.1e+12", "log10_rate_constant_per_s": {"rev-vdW-DF2": [9.6, 10.1, 10.5], "r²SCAN+rVV10": [10.3, 10.7, 10.9], "optB88-vdW": [9.2, 9.7, 10.1], "RPBE": [8.5, 9.2, 9.7], "range": [1.8, 1.5, 1.2], "range_without_RPBE": [1.1, 1.0, 0.8]}}, "backward": {"rev-vdW-DF2_zero_point_change_to_the_top_eV": -0.01, "rev-vdW-DF2_prefactor_over_the_top_at_300_°C_per_s": "2.6e+12", "log10_rate_constant_per_s": {"rev-vdW-DF2": [11.9, 12.0, 12.1], "r²SCAN+rVV10": [11.1, 11.4, 11.5], "optB88-vdW": [12.1, 12.1, 12.2], "RPBE": [11.9, 12.0, 12.1], "range": [1.0, 0.7, 0.7], "range_without_RPBE": [1.0, 0.7, 0.7]}}}, "in_rev-vdW-DF2": {"apart": {"Al(CH3)Cl*": "Al to 3 Cu; Cl to 1 Cu", "Al(CH3)*": "Al to 3 Cu", "Cl*": "Cl to 3 Cu"}, "along_the_path": {"before": {"eV_against_the_top_on_the_structures_mesh": -0.26, "parting_Al1–Cl6_Å": 2.23, "bonded": "Al to 3 Cu; Cl to 1 Cu"}, "top": {"eV_against_the_top_on_the_structures_mesh": 0.0, "parting_Al1–Cl6_Å": 3.06, "bonded": "Al to 3 Cu; Cl to 3 Cu"}, "after": {"eV_against_the_top_on_the_structures_mesh": -0.07, "parting_Al1–Cl6_Å": 4.55, "bonded": "Al to 3 Cu; Cl to 3 Cu"}}, "at_the_top": {"bonds_to_the_slab_Å": {"Al1–Cu(s)": [2.42, 2.42, 2.49], "Cl6–Cu(s)": [2.46, 2.48, 2.5]}, "own_bonds_Å": {"Al1–C2": 1.95, "C2–H3": 1.1, "C2–H4": 1.1, "C2–H5": 1.1}, "bader_charge_e": 0.44, "bader_charges_e": {"Al1": 1.67, "C2": -0.74, "H3": 0.02, "H4": 0.02, "H5": 0.02, "Cl6": -0.56}, "work_function_eV": {"clean": 5.02, "with_it": 4.68}, "d_band_centre_of_the_bonded_atoms_when_clean_eV": -2.44, "largest_move_of_a_slab_atom_Å": 0.08, "wavenumbers_cm-1": "32 66 68 70 78 102 124 185 224 619 641 647 1166 1389 1391 2939 3020 3023", "structure_Å": "Al1 0.00 0.00 1.94; C2 0.01 0.06 3.89; H3 0.84 -0.54 4.29; H4 0.11 1.09 4.25; H5 -0.93 -0.36 4.29; Cl6 -0.01 -3.06 2.01; Cu(s) 0.00 -1.56 0.01; Cu(s) -1.30 0.63 0.00; Cu(s) 1.30 0.64 0.00; Cu(s) -1.31 -3.82 0.06; Cu(s) 1.30 -3.82 0.04"}}, "doubts": ["Some of these results are doubtful; see the notes after them."], "notes_on_the_results": {"doubts": ["On a rigid slab the saddle has no imaginary mode, so its lowest one is left out of the rates."]}, "run_times": ["a search for a fragment's poses with the learned potential PET-MAD (70 atoms): 389 s on 16 vCPUs (Intel Xeon).", "a search for a step's saddles with the learned potential PET-MAD (70 atoms): 783 s on 16 vCPUs (Intel Xeon).", "rev-vdW-DF2 search for a saddle and its ends in our DFT code, with the learned potential PET-MAD choosing the steps, 2 runs (70 atoms): 291 to 965 s each on 16 vCPUs (AMD EPYC).", "rev-vdW-DF2 relaxation of a slab in our DFT code (64 atoms): 33 s on 16 vCPUs (AMD EPYC).", "rev-vdW-DF2 single point on a slab in our DFT code, with a search for lower electronic states, 3 runs (64 to 70 atoms): 61 to 423 s each on 16 vCPUs (AMD EPYC, Intel Xeon).", "r²SCAN+rVV10 single point on a slab in our DFT code, with a search for lower electronic states, 2 runs (64 to 70 atoms): 156 to 308 s each on 16 vCPUs (AMD EPYC).", "optB88-vdW single point on a slab in our DFT code, with a search for lower electronic states, 2 runs (64 to 70 atoms): 51 to 214 s each on 16 vCPUs (AMD EPYC, Intel Xeon).", "RPBE single point on a slab in our DFT code, with a search for lower electronic states, 2 runs (64 to 70 atoms): 42 to 45 s each on 16 vCPUs (AMD EPYC).", "searches for saddles and their ends with a learned potential, and not DFT (70 atoms): 13 s on one shared H100.", "rev-vdW-DF2 force constants of an adsorbate by finite differences in our DFT code (70 atoms): 503 s on 16 vCPUs (AMD EPYC)."]}